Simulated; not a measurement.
{"property": "XPS core-level shifts at a defect", "host": "rock-salt MgO", "formula": "MgO", "space_group": "Fm-3m", "defect": "Tc on a site of Mg", "symbol": "Tc_Mg(-1)", "charge": -1, "series": ["Core-level shifts of the host's atoms around a guest on a site of Mg in rock-salt MgO"], "method": "Every value is calculated by DFT, and not measured, in the plane-wave PAW program VASP 6.6.1. The cell has 160 sites, on a lattice from r²SCAN in our DFT code, with one mean-value k-point, a cutoff of 410 eV and the PAW files Mg_GW, O and Tc_pv. The start is the lowest state of this charge in an earlier search of many sites, shapes and spins, in r²SCAN and HSE06. Its relaxation is in the meta-GGA r²SCAN, as a closed shell. That state's bonds, charges and core levels are used to choose at most three atoms, within 5.5 Å of the defect. On that structure, r²SCAN, the screened hybrid HSE06 and the GGA PBEsol give each one's binding energy as the difference of two total energies (ΔSCF), without and with a whole core hole. Its electron leaves the cell, the valence electrons relax, and the atoms and the other core electrons are held. The hole has no spin, and there is no spin–orbit coupling. Such an energy holds a constant of the PAW file, so only its shift is given, from a reference in the same supercell. Our own code aligns each cell with the perfect one by its far atoms' core levels, and takes out the potential of a charged defect's images, as Kumagai and Oba's point charges (Phys. Rev. B 89, 195205) in the crystal's calculated static permittivity. Bader charges are from critic2, with the smooth valence density summed in the whole density's basins, so they can differ from all-electron ones. The warm-ups start from neutral atoms' density, which in a charged cell draws a harmless warning from VASP's mixer (BRMIX).", "definitions": "A positive shift is to a higher binding energy. It's that between two peaks of one sample, with one Fermi level, in the limit of few defects. A defect that moves the Fermi level also moves all the peaks together, which isn't counted. A charged defect's own potential is counted, with no screening by free carriers or by a nearby defect of the other sign. The initial-state part is from the Kohn–Sham core level in the ground state, and the screening part is the rest, which is negative where the electrons screen the hole better than at the reference. The final state is the one that an SCF with a closed shell reached, and there are no satellites, widths or intensities. Few atoms lie beside a dilute defect, so a shift doesn't show that its peak could be seen. A small v is a vacancy.", "lab_check": "This method missed its lab check, whose mark was a mean miss of 25%. On 36 shifts of a host's atom with one or two known bonds changed, r²SCAN's mean miss was 0.63 eV, or 56% of the measured shifts' mean size (59% in HSE06 and 52% in PBEsol). Of the 34 that were measured at 0.3 eV or more, it gave 33 the right sign and 1 almost no shift, but it gave the smaller shift of Si–H in silicon the wrong sign. All are lines of O, C, Si, Ge or As, so no metal's line was checked, and none was measured at a lone defect in a bulk crystal. They are of the same bond at a surface, at an interface or in a film, where its strain, screening and charge differ. Our shift was too large in 13 of the 14 where our defect was charged (mostly O–H), and too small in 15 of the 22 where it was neutral. On 6 shifts between two forms of a guest, mostly in heavily doped or implanted samples, r²SCAN's mean miss was 2.55 eV (89%), with every sign right. Most of that miss is from two shifts in SiO₂ between forms of opposite charge, which it made about 2.5 times too large.", "known_error": "In our tests in r²SCAN, a cell about twice as large moved 35 shifts at 16 charged defects by a mean 0.02 eV (1.5% of their mean size) and at most 0.08, and 12 shifts at 6 neutral ones by a mean 0.04 eV (6%) and at most 0.15, at a deep defect in silicon. A cutoff of 600 eV with harder PAW files for the light elements moved 20 shifts by a mean 0.01 eV (0.7%). Like atoms' core levels in the perfect cells differ by up to 0.04 eV, and mostly by under 0.01, so a shift of under 0.1 eV means little. Searching 47 defects again, with three times the random moves, found a state that was over 0.1 eV lower at 5 of their 154 stable charges (3%), all in oxides.", "notes": ["Tc's own line isn't given, as this defect is the reference for Tc's other forms in this crystal.", "In our test on one pair of gas molecules, the frozen core of this PAW file for Mg made the Mg 2p shift 13% larger than all-electron ΔSCF's in PySCF."], "lines": [{"line": "O 1s", "atom": "O7", "which": "the O whose bonds the defect changes most, or one of several such, which is on or near a site of its own, 2.2 Å from the nearest part of the defect", "neighbours_in_r²SCAN": "5 Mg at 1.98 to 2.08 Å and 1 Tc at 2.25 Å", "Bader_charge_in_r²SCAN_e": -1.6, "against": "the line of O in the perfect crystal", "shift_eV": {"r²SCAN": -0.65, "HSE06": -0.59, "PBEsol": -0.57}, "agreement_between_methods": "The three methods agree on the sign. They span 0.08 eV, or 13% of their mean size.", "parts_in_r²SCAN_eV": {"initial_state": -0.43, "screening": -0.22}, "alignment_and_images_included_in_r²SCAN_eV": -0.27, "reference_sites_in_r²SCAN": [{"neighbours": "6 Mg at 2.10 Å", "Bader_charge_e": -1.67}]}, {"line": "Mg 2p", "atom": "Mg17", "which": "of the Mg at and around the defect, the one with the largest initial-state shift, which is on or near a site of its own, 4.2 Å from the nearest part of the defect", "neighbours_in_r²SCAN": "6 O at 1.98 to 2.11 Å", "Bader_charge_in_r²SCAN_e": 1.66, "against": "the line of Mg in the perfect crystal", "shift_eV": {"r²SCAN": -0.53, "HSE06": -0.52, "PBEsol": -0.49}, "agreement_between_methods": "The three methods agree on the sign. They span 0.04 eV, or 8% of their mean size.", "parts_in_r²SCAN_eV": {"initial_state": -0.47, "screening": -0.06}, "alignment_and_images_included_in_r²SCAN_eV": -0.24, "reference_sites_in_r²SCAN": [{"neighbours": "6 O at 2.10 Å", "Bader_charge_e": 1.67}]}], "structure_in_r²SCAN": {"shape": "One Tc lies on a 6-fold site of Mg, with 6 O at 2.25 Å.", "largest_force_eV_per_Å": 0.02, "triplet_above_the_closed_shell_at_this_structure_and_k_point_eV": 1.64, "nearest_and_most_shifted_atoms": {"columns": "atom, x, y and z (Å from the defect's middle), Bader charge (e), and initial-state shift (eV; Mg 2p and O 1s) from its own site in the perfect crystal, or for one of the defect's own atoms from its reference", "rows": ["Tc1 0.000 0.000 0.000 +0.49 –", "O2 2.248 0.002 0.002 -1.60 -0.43", "O3 0.001 0.002 -2.248 -1.60 -0.43", "O4 0.000 0.001 2.248 -1.60 -0.43", "O5 0.002 2.249 0.000 -1.60 -0.43", "O6 -2.248 0.001 -0.001 -1.60 -0.43", "O7 0.000 -2.249 0.002 -1.60 -0.43", "Mg8 0.000 -2.074 -2.073 +1.67 -0.35", "Mg9 -2.073 0.002 -2.075 +1.67 -0.35", "Mg10 2.075 -2.074 0.002 +1.67 -0.35", "Mg11 -2.075 0.002 2.074 +1.67 -0.35", "Mg12 2.076 0.001 -2.073 +1.67 -0.35", "Mg13 -2.075 -2.074 0.000 +1.67 -0.35", "Mg14 0.000 -2.074 2.076 +1.67 -0.35", "Mg15 0.002 2.076 -2.074 +1.67 -0.36", "Mg16 2.075 0.002 2.076 +1.67 -0.35", "Mg17 0.003 0.001 -4.231 +1.66 -0.47", "Mg18 4.232 0.001 0.002 +1.66 -0.47", "Mg19 0.000 -4.232 0.001 +1.66 -0.47", "Mg20 -0.001 0.001 4.233 +1.66 -0.47", "Mg21 -4.232 0.001 -0.001 +1.66 -0.47", "Mg22 0.000 4.233 0.000 +1.66 -0.47"]}, "primitive_cell_Å": ["2.1019 -2.1019 0.0000", "-2.1019 0.0000 -2.1019", "2.1019 2.1019 0.0000"], "supercell_matrix": [[1, 4, 5], [-1, -2, 3], [3, -2, -1]], "nearest_image_Å": 12.6}, "run_times": ["r²SCAN relaxation in VASP, with core levels and a triplet's single point (160 atoms): 422 s on 16 vCPUs (AMD EPYC).", "r²SCAN relaxation of the perfect cell in VASP, with core levels and Bader charges (160 atoms): 262 s on 16 vCPUs (AMD EPYC).", "r²SCAN single point in VASP, and its Bader charges in critic2, 2 runs (160 atoms): 158 to 300 s each on 16 vCPUs (AMD EPYC).", "r²SCAN single points without a core hole and with each, in VASP, from a semilocal warm-up, 3 runs (160 atoms): 244 to 1,033 s each on 16 vCPUs (AMD EPYC).", "HSE06 single point without a core hole, in VASP, from a semilocal warm-up, 2 runs (160 atoms): 462 to 614 s each on 16 vCPUs (AMD EPYC, Intel Xeon).", "HSE06 single point with a core hole, in VASP, from a semilocal warm-up, 4 runs (160 atoms): 546 to 922 s each on 16 vCPUs (AMD EPYC, Intel Xeon).", "PBEsol single points without a core hole and with each, in VASP, from a semilocal warm-up, 3 runs (160 atoms): 115 to 170 s each on 16 vCPUs (AMD EPYC).", "PBEsol single point without a core hole, in VASP, from a semilocal warm-up (160 atoms): 59 s on 16 vCPUs (AMD EPYC)."]}